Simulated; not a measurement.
{"formula": "Zn3BeO4", "space_group": "I-42m", "property": "Pockels effect", "method": {"name": "r²SCAN perturbation theory for χ⁽²⁾, the Raman tensors, the Born charges and the vibrations at Γ, in a clamped cell at 0 K and at low optical frequency", "program": "The DFT code, with our own scripts for combining those by Veithen, Gonze and Ghosez's formula", "known_error": "In our tests on ten bulk crystals with gaps over 1.5 eV in r²SCAN, a main entry was typically 16% from the measured one and 0.6 to 1.3 times it, but three or four times off against films of AlN and GaN, and other entries were rougher."}, "notes": ["r is in Voigt's notation, with x, y and z along a, b and c. Symmetry gives the entries that aren't listed, and all change sign in the inverted crystal.", "Each largest value is over all polarisations of the light and directions of the field. The field's sense, which isn't given, is the one that makes r positive, and its parts' signs follow that.", "A field E changes the refractive index n by −n³rE/2.", "r²SCAN can make the gap of an oxide of Zn far too narrow and the electrons' response too large, as in our tests it made ZnO's d₃₃ three times what Zu et al. (arXiv:2304.14532) measured.", "The remaining notes are on the crystal's structure and ground state.", "The gap of an oxide of Zn, Cd, In or tetravalent Sn in r²SCAN is often half the real one."], "caution": "The crystal's structure or ground state is in some doubt; see the notes after the results.", "values": {"largest_r_pm_per_V": 2.26, "largest_n3r_pm_per_V": 17.3, "largest_n3r_over_the_permittivity_along_the_field_pm_per_V": 1.99, "of_the_largest_r": {"light_polarised": "at θ = 56° from z and φ = 45° from x", "field": "at θ = 52° from z and φ = 45° from x", "electrons_part_pm_per_V": 1.55, "ions_part_pm_per_V": 0.71, "clamped_permittivity_along_the_field": 8.7, "vibrations_that_give_most": [{"frequency_cm-1": 658, "part_pm_per_V": 0.23, "kinetic_energy": "86% on Be and 14% on O"}, {"frequency_cm-1": 357, "part_pm_per_V": 0.19, "kinetic_energy": "61% on O and 31% on Zn"}, {"frequency_cm-1": 371, "part_pm_per_V": 0.17, "kinetic_energy": "60% on O and 35% on Zn"}]}, "r_pm_per_V": {"r63": -2.02, "r41": -1.92}, "electrons_parts_pm_per_V": {"r63": -1.34, "r41": -1.34}, "ions_parts_pm_per_V": {"r63": -0.67, "r41": -0.58}, "refractive_indices_for_light_polarised": {"across c": 1.973, "along c": 1.972}}, "structure": {"cell": {"a": 4.375, "c": 8.617}, "sites": [["Zn", "2a", 0, 0, 0], ["Zn", "4d", 0, 0.5, 0.25], ["Be", "2b", 0, 0, 0.5], ["O", "8i", 0.2196, 0.2196, 0.3884]], "relaxed_in": "r²SCAN", "starting_structure": "a calculated one from the Materials Project"}, "ground_state": {"method": "r²SCAN", "program": "dft", "energy_above_hull_meV_per_atom": 39, "magnetic_order": "none"}, "notes_on_the_results": {"notes": ["The electrons' response keeps r²SCAN's own gap, which is about 2.1 eV on its k-mesh, though a mesh can miss the band edges. The cell is clamped, as above its acoustic resonances, so the part that a piezoelectric strain adds is left out.", "The product n³r is largest for about the same light and field as r.", "The ratio of n³r to the clamped permittivity along the field is largest for about the same light and field as r.", "The remaining notes are on the crystal's structure and ground state.", "Another structure of this formula, one from Alexandria in space group Pmn2_1, lies 16 meV per atom below the crystal."]}, "run_times": {"this_property": ["r²SCAN DFPT Raman tensors and χ⁽²⁾ with their ground state (8 atoms, 6×6×6 k-mesh, further k-points of its own for the field's response): 52 s on 16 vCPUs (AMD EPYC).", "r²SCAN DFPT Γ-point phonons, permittivity and Born charges with their ground state (8 atoms, 200 k-points, further k-points of its own for the field's response): 33 s on 4 vCPUs (AMD EPYC 9R45).", "Together these used 16 vCPU-minutes."]}}